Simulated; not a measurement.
{"formula": "CaTe", "space_group": "Fm-3m", "property": "the band gap in LAK, TASK, mTASK or HLE17, semilocal stand-ins for a hybrid", "method": {"name": "a meta-GGA made for gaps, starting from the crystal as relaxed in r²SCAN+rVV10", "program": "VASP 6.6.1", "settings": {"functional": "LAK"}, "run_in": "LAK", "in_general": "Each meta-GGA is self-consistent on the ground state's structure and magnetic order, without spin–orbit coupling. In our tests against measured gaps, mean errors for s–p semiconductors and wide-gap insulators were: TASK +0.1 and −0.5 eV, mTASK +0.4 and +0.5, LAK −0.2 and −2.4, HLE17 −0.3 and −1.7, and r²SCAN −0.6 and −2.5. All were low for oxides with empty d shells, and TASK averaged −0.7 in oxides and fluorides. VASP gives the levels, and our own scripts find the band edges. Any check in GPAW calls Libxc through a wrapper of our own for LAK and HLE17, and makes some of its PAW files afresh."}, "values": {"band_gap_in_LAK_in_eV": 2.07, "excess_of_the_least_direct_gap_over_the_band_gap_in_LAK_in_eV": 1.11}, "structure": {"cell": {"a": 6.348}, "sites": [["Ca", "4a", 0, 0, 0], ["Te", "4b", 0.5, 0.5, 0.5]], "relaxed_in": "r²SCAN+rVV10", "starting_structure": "a measured one from the Crystallography Open Database"}, "notes_on_the_results": {"notes": ["Band gap in LAK, by VASP, on the structure that r²SCAN+rVV10 gave: 2.07 eV, indirect, from Γ to X. The least direct gap is 3.18 eV, at X.", "Band gap in r²SCAN+rVV10 itself, by our DFT code in the ground state: 1.88 eV, indirect, from Γ to X."]}, "run_times": {"this_calculation": ["VASP, LAK ground state and band-edge search (2 atoms, 5×5×5 k-mesh): 45 s on 16 vCPUs (AMD EPYC)."]}}